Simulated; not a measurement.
{"material": "amorphous Zr₀.₈Sc₀.₂O₁.₉ on 4H-SiC", "family": "amorphous insulators on GaN and silicon carbide", "design": {"channel": "4H-SiC", "host": "Zr", "guest": "Sc", "share": 0.2, "nitrogen": 0}, "what": "one periodic stack of amorphous Zr₀.₈Sc₀.₂O₁.₉ and 4H-SiC(0001), with two interfaces", "formula": "Sc6Zr24C120H24O69Si120", "method": "Quenched from the melt with the learned potential PET-MAD, and partly relaxed in r²SCAN with the channel's inner planes held. The barriers use this stack's line-up, HSE06 edges for the channel, and dielectric-dependent PBE0 edges for the vibrating glass. The channel is two mirrored halves, whose backs are capped with hydrogen and face each other across a gap.", "check_against_measurements": {"summary": "Barriers for holes were compared with 18 photoemission values from three groups, mostly of simple oxides on GaN. A change of insulator within one group's values was 0.63 eV off, against 1.03 eV for predicting no change, but among the metal oxides alone it was hardly better than predicting no change. Barriers for electrons failed the same check (1.6 eV off, no better than no change), and oxynitrides, the interface's own dipole and the other properties are unchecked.", "properties": {"barrier for holes": {"bar": "missed, with an error in a change of 0.63 eV, where 0.5 was allowed and predicting no change gives 1.03", "least_change_taken_as_resolved": "0.65 eV"}}, "failed": {"barrier for electrons": "an error in a change of 1.63 eV, against a bar of 0.50 and 1.60 for predicting no change"}}, "known_limit": "Against 12 measured cases on GaN and SiC, ten of this method's conduction edges were within about 0.8 eV, as often high as low. MgO's was about 3 eV too low, and that of an oxide of Al and Ti 1.5 eV too high. So a change in the barrier for electrons between insulators was no better than predicting none.", "caveats": ["By our own rule, a cell is partly crystallised if its cations' strongest Bragg peak is over half a perfect crystal's. Glassy ones have 0.15 to 0.4 of it, and some lie between.", "The hybrid's gaps of these glasses can miss those of real films by about 2 eV either way. Silica's is 9.9 eV against a measured 8.9 (Afanas'ev and Stesmans, 2000), and MgO's barriers on GaN are 2.3 eV for holes and 0.1 for electrons, against a measured 1.2 and 2.8 (Supardan and colleagues, 2019)."], "quench_ps": 13.8, "partly_crystallised": false, "strongest_bragg_peak_of_the_cations": 0.298, "barriers_ev": {"electrons": 0.494, "holes": 2.095}, "r2scan_gap_at_one_k_point_ev": 2.761, "largest_force_left_ev_angstrom": 0.041, "structure_from_learned_potential": {"lattice_angstrom": [[9.228, 5.328, 0.0], [-9.228, 5.328, 0.0], [0.0, 0.0, 43.788]], "sites_fractional": [["Si", 0.9953, 0.503, 0.6255], ["Si", 0.1645, 0.8363, 0.6271], ["Si", 0.9972, 0.0005, 0.6248], ["Si", 0.1653, 0.3401, 0.6268], ["Si", 0.3364, 0.6702, 0.6275], ["Si", 0.3339, 0.168, 0.6258], ["Si", 0.5003, 0.5022, 0.626], ["Si", 0.6687, 0.8408, 0.6257], ["Si", 0.4975, 0.9997, 0.6253], ["Si", 0.6645, 0.3346, 0.6255], ["Si", 0.8323, 0.6688, 0.626], ["Si", 0.8373, 0.172, 0.6265], ["C", 0.1673, 0.6691, 0.6133], ["C", 0.3322, 0.0011, 0.6113], ["C", 0.1663, 0.1709, 0.6127], ["C", 0.3331, 0.5029, 0.6121], ["C", 0.4998, 0.8348, 0.6115], ["C", 0.4989, 0.3348, 0.6114], ["C", 0.6664, 0.6713, 0.6122], ["C", 0.8338, 0.0048, 0.6112], ["C", 0.6675, 0.1679, 0.6124], ["C", 0.8301, 0.5014, 0.6109], ["C", 0.9988, 0.8347, 0.6113], ["C", 0.9998, 0.3375, 0.6115], ["Si", 0.1671, 0.6672, 0.5692], ["Si", 0.3329, 0.0, 0.5684], ["Si", 0.1668, 0.1677, 0.5688], ["Si", 0.3331, 0.5005, 0.5687], ["Si", 0.4996, 0.8331, 0.5684], ["Si", 0.4998, 0.3334, 0.5684], ["Si", 0.6666, 0.6676, 0.5687], ["Si", 0.8332, 0.0008, 0.5682], ["Si", 0.667, 0.1669, 0.5687], ["Si", 0.8327, 0.5002, 0.5682], ["Si", 0.9998, 0.8334, 0.5684], ["Si", 1.0, 0.3339, 0.5684], ["C", 0.1667, 0.5, 0.5541], ["C", 0.3333, 0.8333, 0.5541], ["C", 0.1667, 1.0, 0.5541], ["C", 0.3333, 0.3333, 0.5541], ["C", 0.5, 0.6667, 0.5541], ["C", 0.5, 0.1667, 0.5541], ["C", 0.6667, 0.5, 0.5541], ["C", 0.8333, 0.8333, 0.5541], ["C", 0.6667, 1.0, 0.5541], ["C", 0.8333, 0.3333, 0.5541], ["C", 0.0, 0.6667, 0.5541], ["C", 0.0, 0.1667, 0.5541], ["Si", 0.1667, 0.5, 0.5108], ["Si", 0.3333, 0.8333, 0.5108], ["Si", 0.1667, 1.0, 0.5108], ["Si", 0.3333, 0.3333, 0.5108], ["Si", 0.5, 0.6667, 0.5108], ["Si", 0.5, 0.1667, 0.5108], ["Si", 0.6667, 0.5, 0.5108], ["Si", 0.8333, 0.8333, 0.5108], ["Si", 0.6667, 1.0, 0.5108], ["Si", 0.8333, 0.3333, 0.5108], ["Si", 0.0, 0.6667, 0.5108], ["Si", 0.0, 0.1667, 0.5108], ["C", 0.1667, 0.6667, 0.4964], ["C", 0.3333, 0.0, 0.4964], ["C", 0.1667, 0.1667, 0.4964], ["C", 0.3333, 0.5, 0.4964], ["C", 0.5, 0.8333, 0.4964], ["C", 0.5, 0.3333, 0.4964], ["C", 0.6667, 0.6667, 0.4964], ["C", 0.8333, 0.0, 0.4964], ["C", 0.6667, 0.1667, 0.4964], ["C", 0.8333, 0.5, 0.4964], ["C", 0.0, 0.8333, 0.4964], ["C", 0.0, 0.3333, 0.4964], ["Si", 0.1667, 0.6667, 0.4533], ["Si", 0.3333, 0.0, 0.4533], ["Si", 0.1667, 0.1667, 0.4533], ["Si", 0.3333, 0.5, 0.4533], ["Si", 0.5, 0.8333, 0.4533], ["Si", 0.5, 0.3333, 0.4533], ["Si", 0.6667, 0.6667, 0.4533], ["Si", 0.8333, 0.0, 0.4533], ["Si", 0.6667, 0.1667, 0.4533], ["Si", 0.8333, 0.5, 0.4533], ["Si", 0.0, 0.8333, 0.4533], ["Si", 0.0, 0.3333, 0.4533], ["C", 1.0, 0.5, 0.4391], ["C", 0.1667, 0.8333, 0.4391], ["C", 0.0, 0.0, 0.4391], ["C", 0.1667, 0.3333, 0.4391], ["C", 0.3333, 0.6667, 0.4391], ["C", 0.3333, 0.1667, 0.4391], ["C", 0.5, 0.5, 0.4391], ["C", 0.6667, 0.8333, 0.4391], ["C", 0.5, 1.0, 0.4391], ["C", 0.6667, 0.3333, 0.4391], ["C", 0.8333, 0.6667, 0.4391], ["C", 0.8333, 0.1667, 0.4391], ["Si", 1.0, 0.5, 0.3958], ["Si", 0.1667, 0.8333, 0.3958], ["Si", 0.0, 0.0, 0.3958], ["Si", 0.1667, 0.3333, 0.3958], ["Si", 0.3333, 0.6667, 0.3958], ["Si", 0.3333, 0.1667, 0.3958], ["Si", 0.5, 0.5, 0.3958], ["Si", 0.6667, 0.8333, 0.3958], ["Si", 0.5, 1.0, 0.3958], ["Si", 0.6667, 0.3333, 0.3958], ["Si", 0.8333, 0.6667, 0.3958], ["Si", 0.8333, 0.1667, 0.3958], ["C", 0.1667, 0.6667, 0.3814], ["C", 0.3333, 0.0, 0.3814], ["C", 0.1667, 0.1667, 0.3814], ["C", 0.3333, 0.5, 0.3814], ["C", 0.5, 0.8333, 0.3814], ["C", 0.5, 0.3333, 0.3814], ["C", 0.6667, 0.6667, 0.3814], ["C", 0.8333, 0.0, 0.3814], ["C", 0.6667, 0.1667, 0.3814], ["C", 0.8333, 0.5, 0.3814], ["C", 0.0, 0.8333, 0.3814], ["C", 0.0, 0.3333, 0.3814], ["H", 0.1667, 0.6667, 0.357], ["H", 0.3333, 0.0, 0.357], ["H", 0.1667, 0.1667, 0.357], ["H", 0.3333, 0.5, 0.357], ["H", 0.5, 0.8333, 0.357], ["H", 0.5, 0.3333, 0.357], ["H", 0.6667, 0.6667, 0.357], ["H", 0.8333, 0.0, 0.357], ["H", 0.6667, 0.1667, 0.357], ["H", 0.8333, 0.5, 0.357], ["H", 0.0, 0.8333, 0.357], ["H", 0.0, 0.3333, 0.357], ["Si", 0.9977, 0.5024, 0.9983], ["Si", 0.1639, 0.836, 0.0022], ["Si", 0.0024, 0.004, 0.0008], ["Si", 0.1659, 0.3358, 0.0002], ["Si", 0.3343, 0.6679, 0.9999], ["Si", 0.3348, 0.1696, 0.0001], ["Si", 0.4984, 0.4985, 0.0004], ["Si", 0.668, 0.8355, 0.0003], ["Si", 0.4965, 0.9986, 0.999], ["Si", 0.665, 0.3337, 0.9982], ["Si", 0.8324, 0.6678, 0.0003], ["Si", 0.8323, 0.1627, 0.0005], ["C", 0.1658, 0.667, 0.0134], ["C", 0.333, 0.0022, 0.0145], ["C", 0.1685, 0.1704, 0.0142], ["C", 0.3323, 0.5013, 0.0144], ["C", 0.4996, 0.8341, 0.014], ["C", 0.5002, 0.3335, 0.0145], ["C", 0.6652, 0.6668, 0.0139], ["C", 0.8346, 0.9997, 0.0153], ["C", 0.6651, 0.1657, 0.0129], ["C", 0.8325, 0.5001, 0.0135], ["C", 0.9976, 0.8352, 0.0153], ["C", 0.9983, 0.3354, 0.0134], ["Si", 0.1662, 0.6661, 0.0573], ["Si", 0.3338, 0.0008, 0.0576], ["Si", 0.1672, 0.1676, 0.0575], ["Si", 0.3332, 0.5003, 0.0575], ["Si", 0.4999, 0.8336, 0.0573], ["Si", 0.5002, 0.3332, 0.0574], ["Si", 0.6664, 0.6666, 0.0573], ["Si", 0.8336, 0.9998, 0.0579], ["Si", 0.6661, 0.1664, 0.0568], ["Si", 0.8331, 0.4996, 0.057], ["Si", 0.9992, 0.8336, 0.058], ["Si", 0.9996, 0.3341, 0.0571], ["C", 0.1667, 0.5, 0.0718], ["C", 0.3333, 0.8333, 0.0718], ["C", 0.1667, 1.0, 0.0718], ["C", 0.3333, 0.3333, 0.0718], ["C", 0.5, 0.6667, 0.0718], ["C", 0.5, 0.1667, 0.0718], ["C", 0.6667, 0.5, 0.0718], ["C", 0.8333, 0.8333, 0.0718], ["C", 0.6667, 1.0, 0.0718], ["C", 0.8333, 0.3333, 0.0718], ["C", 0.0, 0.6667, 0.0718], ["C", 0.0, 0.1667, 0.0718], ["Si", 0.1667, 0.5, 0.115], ["Si", 0.3333, 0.8333, 0.115], ["Si", 0.1667, 1.0, 0.115], ["Si", 0.3333, 0.3333, 0.115], ["Si", 0.5, 0.6667, 0.115], ["Si", 0.5, 0.1667, 0.115], ["Si", 0.6667, 0.5, 0.115], ["Si", 0.8333, 0.8333, 0.115], ["Si", 0.6667, 1.0, 0.115], ["Si", 0.8333, 0.3333, 0.115], ["Si", 0.0, 0.6667, 0.115], ["Si", 0.0, 0.1667, 0.115], ["C", 0.1667, 0.6667, 0.1294], ["C", 0.3333, 0.0, 0.1294], ["C", 0.1667, 0.1667, 0.1294], ["C", 0.3333, 0.5, 0.1294], ["C", 0.5, 0.8333, 0.1294], ["C", 0.5, 0.3333, 0.1294], ["C", 0.6667, 0.6667, 0.1294], ["C", 0.8333, 0.0, 0.1294], ["C", 0.6667, 0.1667, 0.1294], ["C", 0.8333, 0.5, 0.1294], ["C", 0.0, 0.8333, 0.1294], ["C", 0.0, 0.3333, 0.1294], ["Si", 0.1667, 0.6667, 0.1725], ["Si", 0.3333, 0.0, 0.1725], ["Si", 0.1667, 0.1667, 0.1725], ["Si", 0.3333, 0.5, 0.1725], ["Si", 0.5, 0.8333, 0.1725], ["Si", 0.5, 0.3333, 0.1725], ["Si", 0.6667, 0.6667, 0.1725], ["Si", 0.8333, 0.0, 0.1725], ["Si", 0.6667, 0.1667, 0.1725], ["Si", 0.8333, 0.5, 0.1725], ["Si", 0.0, 0.8333, 0.1725], ["Si", 0.0, 0.3333, 0.1725], ["C", 1.0, 0.5, 0.1868], ["C", 0.1667, 0.8333, 0.1868], ["C", 0.0, 0.0, 0.1868], ["C", 0.1667, 0.3333, 0.1868], ["C", 0.3333, 0.6667, 0.1868], ["C", 0.3333, 0.1667, 0.1868], ["C", 0.5, 0.5, 0.1868], ["C", 0.6667, 0.8333, 0.1868], ["C", 0.5, 1.0, 0.1868], ["C", 0.6667, 0.3333, 0.1868], ["C", 0.8333, 0.6667, 0.1868], ["C", 0.8333, 0.1667, 0.1868], ["Si", 1.0, 0.5, 0.23], ["Si", 0.1667, 0.8333, 0.23], ["Si", 0.0, 0.0, 0.23], ["Si", 0.1667, 0.3333, 0.23], ["Si", 0.3333, 0.6667, 0.23], ["Si", 0.3333, 0.1667, 0.23], ["Si", 0.5, 0.5, 0.23], ["Si", 0.6667, 0.8333, 0.23], ["Si", 0.5, 1.0, 0.23], ["Si", 0.6667, 0.3333, 0.23], ["Si", 0.8333, 0.6667, 0.23], ["Si", 0.8333, 0.1667, 0.23], ["C", 0.1667, 0.6667, 0.2444], ["C", 0.3333, 0.0, 0.2444], ["C", 0.1667, 0.1667, 0.2444], ["C", 0.3333, 0.5, 0.2444], ["C", 0.5, 0.8333, 0.2444], ["C", 0.5, 0.3333, 0.2444], ["C", 0.6667, 0.6667, 0.2444], ["C", 0.8333, 0.0, 0.2444], ["C", 0.6667, 0.1667, 0.2444], ["C", 0.8333, 0.5, 0.2444], ["C", 0.0, 0.8333, 0.2444], ["C", 0.0, 0.3333, 0.2444], ["H", 0.1667, 0.6667, 0.2688], ["H", 0.3333, 0.0, 0.2688], ["H", 0.1667, 0.1667, 0.2688], ["H", 0.3333, 0.5, 0.2688], ["H", 0.5, 0.8333, 0.2688], ["H", 0.5, 0.3333, 0.2688], ["H", 0.6667, 0.6667, 0.2688], ["H", 0.8333, 0.0, 0.2688], ["H", 0.6667, 0.1667, 0.2688], ["H", 0.8333, 0.5, 0.2688], ["H", 0.0, 0.8333, 0.2688], ["H", 0.0, 0.3333, 0.2688], ["Zr", 0.1751, 0.7783, 0.823], ["O", 0.6051, 0.2333, 0.8938], ["Zr", 0.1843, 0.9983, 0.9325], ["O", 0.1602, 0.4234, 0.7219], ["O", 0.8266, 0.6577, 0.6629], ["O", 0.1396, 0.4071, 0.9065], ["Zr", 0.4999, 0.4887, 0.8265], ["O", 0.0723, 0.2681, 0.7824], ["O", 0.0985, 0.3316, 0.838], ["O", 0.8479, 0.3292, 0.8481], ["O", 0.4505, 0.6641, 0.7225], ["O", 0.3726, 0.8069, 0.8176], ["O", 0.3286, 0.1193, 0.901], ["O", 0.9233, 0.6818, 0.8257], ["O", 0.4332, 0.4113, 0.9063], ["Zr", 0.9953, 0.3773, 0.696], ["O", 0.137, 0.8135, 0.7774], ["O", 0.5019, 0.0585, 0.7756], ["O", 0.5105, 0.5294, 0.7834], ["O", 0.6551, 0.3292, 0.6632], ["Zr", 0.9449, 0.3348, 0.8044], ["O", 0.4839, 0.4856, 0.9634], ["O", 0.6428, 0.3023, 0.7211], ["O", 0.0145, 0.0149, 0.9629], ["O", 0.9372, 0.5308, 0.7223], ["Zr", 0.1434, 0.1782, 0.8147], ["O", 0.0433, 0.0652, 0.7186], ["Sc", 0.9787, 0.3154, 0.9374], ["O", 0.8579, 0.1314, 0.9064], ["O", 0.7094, 0.878, 0.7218], ["Sc", 0.2986, 0.0102, 0.7636], ["O", 0.9829, 0.8732, 0.9162], ["O", 0.2564, 0.989, 0.8368], ["O", 0.0622, 0.5545, 0.7966], ["O", 0.8421, 0.6707, 0.963], ["O", 0.7725, 0.1392, 0.7903], ["Zr", 0.8188, 0.806, 0.8128], ["O", 0.6749, 0.5823, 0.7212], ["Zr", 0.5216, 0.8449, 0.6944], ["O", 0.8084, 0.3896, 0.7767], ["O", 0.3394, 0.666, 0.9616], ["O", 0.3776, 0.6581, 0.9025], ["O", 0.9889, 0.9973, 0.6624], ["O", 0.1049, 0.6199, 0.8577], ["O", 0.1615, 0.3601, 0.6648], ["O", 0.3091, 0.0296, 0.7193], ["O", 0.8596, 0.1817, 0.6646], ["O", 0.5557, 0.0968, 0.8408], ["Zr", 0.8272, 0.5071, 0.8543], ["O", 0.347, 0.3298, 0.7197], ["O", 0.1579, 0.8478, 0.6638], ["Zr", 0.5678, 0.767, 0.8735], ["O", 0.7055, 0.792, 0.9041], ["O", 0.8256, 0.7133, 0.7719], ["Zr", 0.8641, 0.0281, 0.6962], ["O", 0.3588, 0.6779, 0.6653], ["Zr", 0.8335, 0.9513, 0.9318], ["Zr", 0.3506, 0.4791, 0.695], ["O", 0.6139, 0.3939, 0.843], ["Sc", 0.1667, 0.2446, 0.7435], ["O", 0.4745, 0.9807, 0.9617], ["Sc", 0.5085, 0.2967, 0.9289], ["Zr", 0.4252, 0.1662, 0.8581], ["Sc", 0.163, 0.0052, 0.688], ["O", 0.8535, 0.5492, 0.8982], ["Zr", 0.9434, 0.6039, 0.7669], ["O", 0.9743, 0.9945, 0.8254], ["O", 0.4963, 0.4972, 0.663], ["Zr", 0.6919, 0.1875, 0.7503], ["O", 0.8448, 0.1504, 0.9635], ["O", 0.4934, 0.9918, 0.6628], ["O", 0.5653, 0.0232, 0.7178], ["O", 0.995, 0.505, 0.9592], ["O", 0.3343, 0.158, 0.6635], ["O", 0.8676, 0.2014, 0.7231], ["Zr", 0.384, 0.8308, 0.9287], ["O", 0.3352, 0.2822, 0.8381], ["Zr", 0.5767, 0.9621, 0.8078], ["Zr", 0.7014, 0.1296, 0.8761], ["O", 0.6622, 0.8323, 0.7891], ["Zr", 0.3412, 0.4875, 0.9324], ["Zr", 0.7621, 0.5029, 0.6948], ["Zr", 0.6239, 0.6876, 0.7511], ["O", 0.1537, 0.839, 0.965], ["O", 0.6791, 0.8692, 0.6636], ["O", 0.6842, 0.95, 0.8475], ["O", 0.3982, 0.5819, 0.8482], ["O", 0.1629, 0.3443, 0.9621], ["O", 0.2011, 0.816, 0.9133], ["Sc", 0.4952, 0.1482, 0.6926], ["O", 0.6543, 0.3328, 0.9613], ["O", 0.3327, 0.1666, 0.9619], ["O", 0.5426, 0.9358, 0.8975], ["Zr", 0.1959, 0.5028, 0.8656], ["O", 0.6794, 0.8485, 0.9632], ["Zr", 0.974, 0.6761, 0.931], ["O", 0.2334, 0.1477, 0.7769], ["O", 0.6736, 0.6777, 0.8446], ["O", 0.9744, 0.4949, 0.6627]]}, "structure_after_r2scan": {"lattice_angstrom": [[9.228, 5.328, 0.0], [-9.228, 5.328, 0.0], [0.0, 0.0, 43.788]], "sites_fractional": [["Si", 0.9953, 0.4997, 0.6258], ["Si", 0.1652, 0.8336, 0.6269], ["Si", 0.9986, 0.9982, 0.6247], ["Si", 0.1666, 0.3377, 0.6264], ["Si", 0.337, 0.6675, 0.6274], ["Si", 0.3348, 0.1655, 0.6257], ["Si", 0.5009, 0.4998, 0.6255], ["Si", 0.6694, 0.8381, 0.6254], ["Si", 0.498, 0.9969, 0.6253], ["Si", 0.6646, 0.3321, 0.6252], ["Si", 0.8329, 0.6662, 0.6259], ["Si", 0.8383, 0.1691, 0.6265], ["C", 0.1673, 0.6662, 0.6135], ["C", 0.3329, 0.9989, 0.6112], ["C", 0.1673, 0.1687, 0.6127], ["C", 0.3339, 0.5009, 0.6118], ["C", 0.5004, 0.8326, 0.6114], ["C", 0.4994, 0.3326, 0.6111], ["C", 0.6672, 0.6692, 0.6121], ["C", 0.8349, 0.0025, 0.6111], ["C", 0.6681, 0.1656, 0.6125], ["C", 0.8309, 0.4992, 0.611], ["C", 0.9992, 0.8324, 0.6112], ["C", 0.0005, 0.3355, 0.6116], ["Si", 0.167, 0.6666, 0.5692], ["Si", 0.333, 0.9996, 0.5684], ["Si", 0.167, 0.1674, 0.5688], ["Si", 0.3331, 0.5002, 0.5686], ["Si", 0.4997, 0.8327, 0.5684], ["Si", 0.4997, 0.3329, 0.5683], ["Si", 0.6668, 0.6673, 0.5686], ["Si", 0.8334, 0.0005, 0.5682], ["Si", 0.6672, 0.1664, 0.5687], ["Si", 0.8328, 0.4998, 0.5682], ["Si", 0.9998, 0.8328, 0.5684], ["Si", 1.0, 0.3336, 0.5685], ["C", 0.1667, 0.5, 0.5541], ["C", 0.3333, 0.8333, 0.5541], ["C", 0.1667, 1.0, 0.5541], ["C", 0.3333, 0.3333, 0.5541], ["C", 0.5, 0.6667, 0.5541], ["C", 0.5, 0.1667, 0.5541], ["C", 0.6667, 0.5, 0.5541], ["C", 0.8333, 0.8333, 0.5541], ["C", 0.6667, 1.0, 0.5541], ["C", 0.8333, 0.3333, 0.5541], ["C", 0.0, 0.6667, 0.5541], ["C", 0.0, 0.1667, 0.5541], ["Si", 0.1667, 0.5, 0.5108], ["Si", 0.3333, 0.8333, 0.5108], ["Si", 0.1667, 1.0, 0.5108], ["Si", 0.3333, 0.3333, 0.5108], ["Si", 0.5, 0.6667, 0.5108], ["Si", 0.5, 0.1667, 0.5108], ["Si", 0.6667, 0.5, 0.5108], ["Si", 0.8333, 0.8333, 0.5108], ["Si", 0.6667, 1.0, 0.5108], ["Si", 0.8333, 0.3333, 0.5108], ["Si", 0.0, 0.6667, 0.5108], ["Si", 0.0, 0.1667, 0.5108], ["C", 0.1667, 0.6667, 0.4964], ["C", 0.3333, 0.0, 0.4964], ["C", 0.1667, 0.1667, 0.4964], ["C", 0.3333, 0.5, 0.4964], ["C", 0.5, 0.8333, 0.4964], ["C", 0.5, 0.3333, 0.4964], ["C", 0.6667, 0.6667, 0.4964], ["C", 0.8333, 0.0, 0.4964], ["C", 0.6667, 0.1667, 0.4964], ["C", 0.8333, 0.5, 0.4964], ["C", 0.0, 0.8333, 0.4964], ["C", 0.0, 0.3333, 0.4964], ["Si", 0.1667, 0.6667, 0.4533], ["Si", 0.3333, 0.0, 0.4533], ["Si", 0.1667, 0.1667, 0.4533], ["Si", 0.3333, 0.5, 0.4533], ["Si", 0.5, 0.8333, 0.4533], ["Si", 0.5, 0.3333, 0.4533], ["Si", 0.6667, 0.6667, 0.4533], ["Si", 0.8333, 0.0, 0.4533], ["Si", 0.6667, 0.1667, 0.4533], ["Si", 0.8333, 0.5, 0.4533], ["Si", 0.0, 0.8333, 0.4533], ["Si", 0.0, 0.3333, 0.4533], ["C", 1.0, 0.5, 0.4391], ["C", 0.1667, 0.8333, 0.4391], ["C", 0.0, 0.0, 0.4391], ["C", 0.1667, 0.3333, 0.4391], ["C", 0.3333, 0.6667, 0.4391], ["C", 0.3333, 0.1667, 0.4391], ["C", 0.5, 0.5, 0.4391], ["C", 0.6667, 0.8333, 0.4391], ["C", 0.5, 1.0, 0.4391], ["C", 0.6667, 0.3333, 0.4391], ["C", 0.8333, 0.6667, 0.4391], ["C", 0.8333, 0.1667, 0.4391], ["Si", 1.0, 0.5, 0.3958], ["Si", 0.1667, 0.8333, 0.3958], ["Si", 0.0, 0.0, 0.3958], ["Si", 0.1667, 0.3333, 0.3958], ["Si", 0.3333, 0.6667, 0.3958], ["Si", 0.3333, 0.1667, 0.3958], ["Si", 0.5, 0.5, 0.3958], ["Si", 0.6667, 0.8333, 0.3958], ["Si", 0.5, 1.0, 0.3958], ["Si", 0.6667, 0.3333, 0.3958], ["Si", 0.8333, 0.6667, 0.3958], ["Si", 0.8333, 0.1667, 0.3958], ["C", 0.1667, 0.6667, 0.3814], ["C", 0.3333, 0.0, 0.3814], ["C", 0.1667, 0.1667, 0.3814], ["C", 0.3333, 0.5, 0.3814], ["C", 0.5, 0.8333, 0.3814], ["C", 0.5, 0.3333, 0.3814], ["C", 0.6667, 0.6667, 0.3814], ["C", 0.8333, 0.0, 0.3814], ["C", 0.6667, 0.1667, 0.3814], ["C", 0.8333, 0.5, 0.3814], ["C", 0.0, 0.8333, 0.3814], ["C", 0.0, 0.3333, 0.3814], ["H", 0.1667, 0.6667, 0.357], ["H", 0.3333, 0.0, 0.357], ["H", 0.1667, 0.1667, 0.357], ["H", 0.3333, 0.5, 0.357], ["H", 0.5, 0.8333, 0.357], ["H", 0.5, 0.3333, 0.357], ["H", 0.6667, 0.6667, 0.357], ["H", 0.8333, 0.0, 0.357], ["H", 0.6667, 0.1667, 0.357], ["H", 0.8333, 0.5, 0.357], ["H", 0.0, 0.8333, 0.357], ["H", 0.0, 0.3333, 0.357], ["Si", 0.9983, 0.4995, 0.9987], ["Si", 0.1636, 0.8333, 0.0023], ["Si", 0.0025, 0.0016, 0.0006], ["Si", 0.1666, 0.3337, 0.0005], ["Si", 0.3349, 0.6653, 0.9997], ["Si", 0.3349, 0.1675, 0.9998], ["Si", 0.4999, 0.4986, 0.0008], ["Si", 0.6685, 0.8341, 0.9999], ["Si", 0.496, 0.9959, 0.9987], ["Si", 0.6651, 0.3315, 0.9982], ["Si", 0.8329, 0.6658, 0.0001], ["Si", 0.8324, 0.1618, 0.0003], ["C", 0.1665, 0.6653, 0.0134], ["C", 0.3329, 0.0001, 0.0143], ["C", 0.1687, 0.1682, 0.0141], ["C", 0.3326, 0.4994, 0.0147], ["C", 0.5001, 0.8324, 0.0138], ["C", 0.5004, 0.3321, 0.0143], ["C", 0.6667, 0.6663, 0.014], ["C", 0.8349, 0.9986, 0.015], ["C", 0.6647, 0.1636, 0.0129], ["C", 0.8326, 0.4983, 0.0135], ["C", 0.9977, 0.8332, 0.0153], ["C", 0.9989, 0.3335, 0.0137], ["Si", 0.1664, 0.6658, 0.0572], ["Si", 0.3337, 0.0005, 0.0575], ["Si", 0.1672, 0.167, 0.0574], ["Si", 0.333, 0.4999, 0.0576], ["Si", 0.5001, 0.8332, 0.0572], ["Si", 0.5001, 0.3328, 0.0573], ["Si", 0.6669, 0.6667, 0.0573], ["Si", 0.8336, 0.9994, 0.0577], ["Si", 0.6659, 0.1658, 0.0567], ["Si", 0.8331, 0.4993, 0.057], ["Si", 0.999, 0.8333, 0.0579], ["Si", 0.9997, 0.3337, 0.0572], ["C", 0.1667, 0.5, 0.0718], ["C", 0.3333, 0.8333, 0.0718], ["C", 0.1667, 1.0, 0.0718], ["C", 0.3333, 0.3333, 0.0718], ["C", 0.5, 0.6667, 0.0718], ["C", 0.5, 0.1667, 0.0718], ["C", 0.6667, 0.5, 0.0718], ["C", 0.8333, 0.8333, 0.0718], ["C", 0.6667, 1.0, 0.0718], ["C", 0.8333, 0.3333, 0.0718], ["C", 0.0, 0.6667, 0.0718], ["C", 0.0, 0.1667, 0.0718], ["Si", 0.1667, 0.5, 0.115], ["Si", 0.3333, 0.8333, 0.115], ["Si", 0.1667, 1.0, 0.115], ["Si", 0.3333, 0.3333, 0.115], ["Si", 0.5, 0.6667, 0.115], ["Si", 0.5, 0.1667, 0.115], ["Si", 0.6667, 0.5, 0.115], ["Si", 0.8333, 0.8333, 0.115], ["Si", 0.6667, 1.0, 0.115], ["Si", 0.8333, 0.3333, 0.115], ["Si", 0.0, 0.6667, 0.115], ["Si", 0.0, 0.1667, 0.115], ["C", 0.1667, 0.6667, 0.1294], ["C", 0.3333, 0.0, 0.1294], ["C", 0.1667, 0.1667, 0.1294], ["C", 0.3333, 0.5, 0.1294], ["C", 0.5, 0.8333, 0.1294], ["C", 0.5, 0.3333, 0.1294], ["C", 0.6667, 0.6667, 0.1294], ["C", 0.8333, 0.0, 0.1294], ["C", 0.6667, 0.1667, 0.1294], ["C", 0.8333, 0.5, 0.1294], ["C", 0.0, 0.8333, 0.1294], ["C", 0.0, 0.3333, 0.1294], ["Si", 0.1667, 0.6667, 0.1725], ["Si", 0.3333, 0.0, 0.1725], ["Si", 0.1667, 0.1667, 0.1725], ["Si", 0.3333, 0.5, 0.1725], ["Si", 0.5, 0.8333, 0.1725], ["Si", 0.5, 0.3333, 0.1725], ["Si", 0.6667, 0.6667, 0.1725], ["Si", 0.8333, 0.0, 0.1725], ["Si", 0.6667, 0.1667, 0.1725], ["Si", 0.8333, 0.5, 0.1725], ["Si", 0.0, 0.8333, 0.1725], ["Si", 0.0, 0.3333, 0.1725], ["C", 1.0, 0.5, 0.1868], ["C", 0.1667, 0.8333, 0.1868], ["C", 0.0, 0.0, 0.1868], ["C", 0.1667, 0.3333, 0.1868], ["C", 0.3333, 0.6667, 0.1868], ["C", 0.3333, 0.1667, 0.1868], ["C", 0.5, 0.5, 0.1868], ["C", 0.6667, 0.8333, 0.1868], ["C", 0.5, 1.0, 0.1868], ["C", 0.6667, 0.3333, 0.1868], ["C", 0.8333, 0.6667, 0.1868], ["C", 0.8333, 0.1667, 0.1868], ["Si", 1.0, 0.5, 0.23], ["Si", 0.1667, 0.8333, 0.23], ["Si", 0.0, 0.0, 0.23], ["Si", 0.1667, 0.3333, 0.23], ["Si", 0.3333, 0.6667, 0.23], ["Si", 0.3333, 0.1667, 0.23], ["Si", 0.5, 0.5, 0.23], ["Si", 0.6667, 0.8333, 0.23], ["Si", 0.5, 1.0, 0.23], ["Si", 0.6667, 0.3333, 0.23], ["Si", 0.8333, 0.6667, 0.23], ["Si", 0.8333, 0.1667, 0.23], ["C", 0.1667, 0.6667, 0.2444], ["C", 0.3333, 0.0, 0.2444], ["C", 0.1667, 0.1667, 0.2444], ["C", 0.3333, 0.5, 0.2444], ["C", 0.5, 0.8333, 0.2444], ["C", 0.5, 0.3333, 0.2444], ["C", 0.6667, 0.6667, 0.2444], ["C", 0.8333, 0.0, 0.2444], ["C", 0.6667, 0.1667, 0.2444], ["C", 0.8333, 0.5, 0.2444], ["C", 0.0, 0.8333, 0.2444], ["C", 0.0, 0.3333, 0.2444], ["H", 0.1667, 0.6667, 0.2688], ["H", 0.3333, 0.0, 0.2688], ["H", 0.1667, 0.1667, 0.2688], ["H", 0.3333, 0.5, 0.2688], ["H", 0.5, 0.8333, 0.2688], ["H", 0.5, 0.3333, 0.2688], ["H", 0.6667, 0.6667, 0.2688], ["H", 0.8333, 0.0, 0.2688], ["H", 0.6667, 0.1667, 0.2688], ["H", 0.8333, 0.5, 0.2688], ["H", 0.0, 0.8333, 0.2688], ["H", 0.0, 0.3333, 0.2688], ["Zr", 0.189, 0.7624, 0.8223], ["O", 0.617, 0.2199, 0.8932], ["Zr", 0.1901, 0.9897, 0.9326], ["O", 0.1667, 0.4116, 0.722], ["O", 0.829, 0.6537, 0.6629], ["O", 0.1442, 0.3965, 0.9063], ["Zr", 0.5152, 0.4748, 0.8262], ["O", 0.0838, 0.2539, 0.7824], ["O", 0.111, 0.3153, 0.8379], ["O", 0.861, 0.3132, 0.8478], ["O", 0.4585, 0.654, 0.7221], ["O", 0.3865, 0.7904, 0.8191], ["O", 0.341, 0.0994, 0.901], ["O", 0.9316, 0.6626, 0.824], ["O", 0.4327, 0.3907, 0.9076], ["Zr", 0.0033, 0.3705, 0.6959], ["O", 0.1516, 0.7978, 0.7769], ["O", 0.5114, 0.0415, 0.7748], ["O", 0.5262, 0.5187, 0.7832], ["O", 0.6554, 0.3258, 0.6629], ["Zr", 0.9561, 0.3193, 0.804], ["O", 0.4901, 0.4923, 0.964], ["O", 0.6558, 0.2946, 0.7206], ["O", 0.0144, 0.0089, 0.9626], ["O", 0.9488, 0.5239, 0.7225], ["Zr", 0.1563, 0.164, 0.8145], ["O", 0.0471, 0.0553, 0.7185], ["Sc", 0.9839, 0.3115, 0.9374], ["O", 0.8682, 0.1199, 0.9064], ["O", 0.7157, 0.8676, 0.7214], ["Sc", 0.3087, 0.9965, 0.7629], ["O", 0.9905, 0.8659, 0.9158], ["O", 0.27, 0.972, 0.8365], ["O", 0.0747, 0.5384, 0.7961], ["O", 0.8433, 0.6678, 0.9627], ["O", 0.7826, 0.1254, 0.7896], ["Zr", 0.8302, 0.7915, 0.812], ["O", 0.6851, 0.5727, 0.7205], ["Zr", 0.5232, 0.8354, 0.694], ["O", 0.8211, 0.3759, 0.7764], ["O", 0.3412, 0.6603, 0.9616], ["O", 0.3862, 0.6466, 0.9024], ["O", 0.9939, 0.9946, 0.6623], ["O", 0.1133, 0.6031, 0.8568], ["O", 0.1646, 0.3571, 0.6645], ["O", 0.3163, 0.0209, 0.7189], ["O", 0.8626, 0.1762, 0.6646], ["O", 0.5684, 0.0839, 0.84], ["Zr", 0.8451, 0.4933, 0.8545], ["O", 0.3543, 0.3187, 0.7185], ["O", 0.1594, 0.8427, 0.6636], ["Zr", 0.5766, 0.7527, 0.8729], ["O", 0.7107, 0.7757, 0.9041], ["O", 0.8389, 0.7042, 0.7708], ["Zr", 0.8675, 0.0201, 0.6959], ["O", 0.3602, 0.6725, 0.6653], ["Zr", 0.8368, 0.9386, 0.9316], ["Zr", 0.3551, 0.4701, 0.6948], ["O", 0.6311, 0.3836, 0.843], ["Sc", 0.1763, 0.2323, 0.7432], ["O", 0.4721, 0.9757, 0.9612], ["Sc", 0.5149, 0.2777, 0.9279], ["Zr", 0.4376, 0.1501, 0.8578], ["Sc", 0.1678, 0.0, 0.6878], ["O", 0.8709, 0.5355, 0.8984], ["Zr", 0.9545, 0.5916, 0.7672], ["O", 0.9885, 0.9786, 0.8242], ["O", 0.4975, 0.494, 0.6624], ["Zr", 0.7014, 0.1771, 0.7498], ["O", 0.8451, 0.1528, 0.9634], ["O", 0.4944, 0.9865, 0.6628], ["O", 0.5746, 0.0164, 0.717], ["O", 0.9969, 0.4997, 0.9598], ["O", 0.3371, 0.1542, 0.6634], ["O", 0.8769, 0.1944, 0.7231], ["Zr", 0.3938, 0.8225, 0.9285], ["O", 0.3509, 0.2658, 0.837], ["Zr", 0.5894, 0.9493, 0.8073], ["Zr", 0.7138, 0.1151, 0.8757], ["O", 0.6744, 0.8209, 0.7886], ["Zr", 0.3469, 0.4776, 0.9328], ["Zr", 0.7752, 0.497, 0.6938], ["Zr", 0.6343, 0.6772, 0.7502], ["O", 0.1503, 0.8329, 0.9651], ["O", 0.6809, 0.8646, 0.6633], ["O", 0.6968, 0.938, 0.8474], ["O", 0.4097, 0.5615, 0.849], ["O", 0.1652, 0.341, 0.9624], ["O", 0.2066, 0.8021, 0.9144], ["Sc", 0.5015, 0.1439, 0.6923], ["O", 0.6565, 0.3278, 0.9614], ["O", 0.3337, 0.1618, 0.9615], ["O", 0.5527, 0.9233, 0.8969], ["Zr", 0.2063, 0.4871, 0.8654], ["O", 0.6794, 0.846, 0.9627], ["Zr", 0.9788, 0.6675, 0.932], ["O", 0.2438, 0.1342, 0.7761], ["O", 0.6845, 0.6668, 0.844], ["O", 0.9712, 0.4866, 0.6633]]}, "definitions": "The barrier for holes is the channel's valence edge less the insulator's, and that for electrons is the insulator's conduction edge less the channel's. By our own rule, the glass's valence edge passes over one filled level for every 20 anions, which in oxides usually puts it 0.2 to 0.7 eV under the highest, and with nitrogen can put it further. Its conduction edge passes over up to as many empty levels that are spread over fewer than ten atoms.", "run_times": ["r²SCAN and HSE06 on the channel's crystal (8 atoms): 8 s on 16 vCPUs (Intel Xeon).", "melt, quench and vibrations of the glass with PET-MAD, 6 runs (87 atoms): 1,671 to 1,768 s each on 4 vCPUs (AMD EPYC).", "r²SCAN relaxation of the glass in the DFT code, 6 runs (87 atoms): 64 to 250 s each on 16 vCPUs (AMD EPYC, Intel Xeon).", "levels of the glass in the DFT code, once with HSE06 and twice with dielectric-dependent PBE0, 6 runs (87 atoms): 143 to 413 s each on 16 vCPUs (AMD EPYC).", "melt and quench of the insulator on the channel with PET-MAD, 10 runs (267 atoms): 776 to 1,141 s each on 16 vCPUs (AMD EPYC, Intel Xeon).", "r²SCAN relaxation of the stack in the DFT code, 10 runs (363 atoms): 185 to 467 s each on 16 vCPUs (AMD EPYC, Intel Xeon)."]}